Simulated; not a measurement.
{"formula": "Rb5PuO6", "space_group": "C2/m", "property": "magnetic ground state among collinear orders", "method": {"name": "r²SCAN+U (U = 1 eV on Pu)", "program": "dft", "known_error": "Our tests don't give its error for the magnetic order of a compound of Np or Pu, and it can choose the wrong order, or give one to a crystal that really has none."}, "notes": ["The moments are spins alone, and a site's is that within a sphere whose radius is about 0.4 of its atom's shortest bond.", "A label such as O1 counts that element's sites, in the structure's order.", "The values with spin–orbit coupling rest on a further run, with no atom moved and the spins started along c. All the others leave it out. A small change in an actinide's spin doesn't show that the coupling matters little.", "The moments on plutonium are the spins alone, without the orbital moment, which opposes the spin and is usually as large or larger. The real moments on plutonium, and their order, may be quite different, or they may vanish.", "With spin–orbit coupling a gap in r²SCAN+U is usually too narrow, so it needn't be nearer the real one than the gap without."], "caution": "Some of these results are doubtful; see the notes after them.", "structure": {"cell": {"a": 6.798, "b": 11.623, "c": 6.586, "beta": 110.4}, "sites": [["Rb", "2a", 0, 0, 0], ["Rb", "4g", 0, 0.331, 0], ["Rb", "4h", 0, 0.1658, 0.5], ["Pu", "2d", 0, 0.5, 0.5], ["O", "4i", 0.3222, 0, 0.6898], ["O", "8j", 0.1857, 0.3771, 0.6918]], "relaxed_in": "r²SCAN+U (U = 1 eV on Pu)", "starting_structure": "a calculated one from the Alexandria database"}, "values": {"magnetic_order": "ferromagnetic", "kind_of_order_is_decided_in_this_method": false, "net_moment_μB_per_formula_unit": 1.0, "magnetisation_T": 0.048, "site_moments_μB": {"Pu": 1.31, "O1": -0.09, "O2": -0.09}, "with_spin_orbit": {"sizes_of_spin_moments_μB": {"Pu": 1.19}, "net_spin_moment_μB_per_formula_unit": 0.97}, "without_it_on_the_same_k_points": {"sizes_of_spin_moments_μB": {"Pu": 1.31}, "net_spin_moment_μB_per_formula_unit": 1.0}}, "ground_state": {"method": "r²SCAN+U", "program": "dft", "energy_above_hull_meV_per_atom": 0}, "notes_on_the_results": {"notes": ["The lowest orders that were compared lie within 1 meV per magnetic atom of each other, so in this method the crystal would order only below about 10 K, if at all, unless other pairs of spins couple more strongly.", "The magnetic order is undecided, since the lowest states are too close to rank with confidence. One of them has opposed spins and no net moment, and the values are for another.", "This is the lowest state found from seven collinear starts. With the full k-points, and relaxed only where that promised a gain, the best other state, in which the share of Pu–Pu pairs that are opposed is all at 6.59 Å and none at 6.73 Å, lies within 0.1 meV per Pu of it.", "The electrons with a U may settle in several states, and this is the lowest that a search found in this cell."]}}